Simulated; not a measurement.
{"formula": "BaMnZnP", "space_group": "P4/nmm", "property": "magnetocrystalline anisotropy and orbital moments", "method": {"name": "r²SCAN with spin–orbit coupling, in the projected form, by second variation, summed by tetrahedra", "program": "dft", "known_error": "On 20 ferromagnetic metals in our tests, given their measured structures and orders, it had the measured easy direction for 16 and the anisotropy constant within a factor of two for 10, but another order can reverse its sign. r²SCAN has no unique form for spins that can tilt. On 60 random magnets with small cells, in the DFT code but with smearing, older PAW data and coarser k-meshes, the spin–orbit part in its multicollinear form, which we trust less, differed from the projected form's by a median of 21%, and had the other sign for 6. In the projected form, second variation came within 10% of self-consistent runs for 56 of the 58 of those that had both."}, "notes": ["In the calculated order, spins are opposed in all of the Mn–Mn pairs at 2.81 Å and in none at 3.97 Å. The real crystal's pattern can be another.", "The anisotropy is for 0 K, and includes the dipolar energy. We haven't tested the orbital moments against measurements.", "The remaining notes are on the crystal's structure and ground state.", "r²SCAN+rVV10 can give a metal moments that are too large, or that the real one lacks, and can choose the wrong order."], "structure": {"origin_choice": 2, "cell": {"a": 3.974, "c": 12.067}, "sites": [["Ba", "2c", 0.25, 0.25, 0.2574], ["Mn", "2a", 0.75, 0.25, 0], ["Zn", "2b", 0.75, 0.25, 0.5], ["P", "2c", 0.25, 0.25, 0.8841]], "relaxed_in": "r²SCAN+rVV10", "starting_structure": "a calculated one from the Alexandria database"}, "values": {"anisotropy_constant_MJ_per_m3": 0.19, "anisotropy_energy_meV_per_magnetic_atom": 0.11, "easy_axis": "c", "direction_is_clear_of_the_k_point_error": true, "orbital_moments_μB": {"spins along c": {"Mn": 0.008}, "spins along a": {"Mn": 0.012}}}, "ground_state": {"method": "r²SCAN+rVV10", "program": "dft", "energy_above_hull_meV_per_atom": 129, "magnetic_order": "antiferromagnetic"}, "notes_on_the_results": {"notes": ["Spin–orbit coupling is added to the collinear state by second variation. In r²SCAN the spin moments within atomic spheres are Mn ±3.60 μB.", "The easy axis is c. Spins at right angles to it, along a, cost 0.114 meV per magnetic atom more, so K = 0.191 MJ/m³, to within about 0.038 from the k-points and how they are summed.", "In meV per magnetic atom, the energy along a less that along c is made of +0.050 from spin–orbit coupling in second variation with smearing, −0.004 from removing the smearing and +0.067 from the dipolar fields between the atoms (without a sample's shape). Half the change in each element's spin–orbit energy is Ba +0.020, Mn +0.027, Zn +0.001, P +0.002. That splits what two elements cause together equally between them, and would add up to the first part if second order were exact.", "Orbital moments are means over a site's atoms, projected on orthogonalised (Löwdin) atomic orbitals, in second variation, and positive where parallel to the atom's spin.", "The dipolar part is summed over the spin density of the run without spin–orbit coupling. It leaves out each atom's field on itself, taking an atom to be all the points that lie nearest to it. With touching spheres as the atoms, it would be +0.070 meV per magnetic atom, in place of +0.067.", "In its projected form, r²SCAN sees the spin density only along the direction that is being tested, so a tilt of the spins away from that direction has no exchange field.", "The finest k-mesh has 1,600 points. The directions' energies are summed on it by tetrahedra, which have no smearing but converge more slowly with the k-mesh. The density, the spin and orbital moments and the elements' shares have a Gaussian smearing of 0.1 eV. The PAW data and the cutoff, of 528 eV, are the defaults of the DFT code."]}, "run_times": {"this_property": ["r²SCAN single point (8 atoms, 200 k-points, spin-polarised): 38 s on 4 vCPUs (Intel Xeon).", "NumPy and SciPy, dipolar sum over the spin density: 7 s on 4 vCPUs (Intel Xeon).", "r²SCAN single point with force-theorem magnetic anisotropy, continued from the converged state (8 atoms, 200 k-points, 1,600-point k-mesh for the non-self-consistent bands, spin-polarised): 5.7 min on 4 vCPUs (Intel Xeon).", "Together these used 26 vCPU-minutes."]}}